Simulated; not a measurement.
{"formula": "Zn2V2O7", "space_group": "C2/c", "property": "point defect", "of": {"defect": "Si on V's site"}, "method": {"name": "HSE06 supercell at one k-point, with the atoms held where r²SCAN left them after a search in PBEsol, and corrected for its size", "program": "VASP 6.6.1, with our DFT code for the band gap and the permittivities, and pydefect 0.10.1 for the correction", "known_error": "Only two deep acceptors' levels were checked, which were 0.06 and 0.13 eV deeper than measured."}, "notes": ["Charges from +3 to −1 were calculated, in a supercell of 88 atoms whose images lie 10.1 Å apart. There, at one mean-value k-point, away from Γ, VASP relaxed 14 defect structures with PBEsol, and then, with r²SCAN, the best at each charge that the defect held. A relaxation stops, often at its first step in the second functional, once it is predicted to gain under 4 meV more in the first or 8 meV in the second, and that gain is counted. One that runs out of steps may have up to 50 meV left. The size correction (after Kumagai and Oba) uses a static permittivity of 8.7 to 10.6 by axis.", "Only the nearest neighbours are listed, so longer bonds may be left out.", "In such a compound of V, HSE06's gap may be too wide as well as too narrow, and the levels' depths err with it.", "The remaining notes are on the crystal's structure and ground state.", "In our tests on thirteen oxides of pentavalent V, the gap in r²SCAN was from 13% narrower than the measured one to 30% wider, and more often wider."], "caution": "Some of these results are doubtful; see the notes after them.", "structure": {"cell": {"a": 7.47, "b": 8.262, "c": 10.1, "beta": 111.62}, "sites": [["Zn", "8f", 0.1773, 0.0744, 0.4791], ["V", "8f", 0.2436, 0.255, 0.7936], ["O", "4e", 0, 0.6879, 0.25], ["O", "8f", 0.1108, 0.096, 0.105], ["O", "8f", 0.2156, 0.2703, 0.3618], ["O", "8f", 0.2169, 0.4163, 0.1143]], "relaxed_in": "r²SCAN", "starting_structure": "a calculated one from the Materials Project"}, "values": {"host_band_gap_eV": 4.04, "stable_charges": null, "transition_levels": [{"charges": "+2/0", "above_valence_band_eV": null, "below_conduction_band_eV": null}, {"charges": "0/-1", "above_valence_band_eV": 1.03, "below_conduction_band_eV": 3.01}]}, "ground_state": {"method": "r²SCAN", "program": "our DFT code", "energy_above_hull_meV_per_atom": 0, "magnetic_order": "none"}, "notes_on_the_results": {"notes": ["VASP then ran HSE06 on four of the defect's structures and on the perfect cell, with the atoms held. Those are the states that were stable in r²SCAN or might become so, and the hybrid hasn't tested any other charge. The valence-band top is the perfect cell's highest level, moved by r²SCAN's step from its k-point to the true top, and the gap of 4.0 eV is HSE06's by our DFT code.", "The study in r²SCAN has these doubts. The closed shell at a charge of +1 came out unstable beside a stable open one, from whose structure it wasn't started. So a lower form or spin of it may have been missed, and its energy and levels aren't settled. The hybrid ran only on its structures, so a level beside a charge of +1 isn't settled here either.", "As the Fermi level rises through the gap, the defect's charge seems to go from +2 to 0, then −1. (+2/0) isn't settled, and came out 0.88 eV above the valence-band top and 3.15 eV below the conduction-band bottom. It takes more than one electron at once (negative U), and there the charge +1 lies 0.28 eV higher. (0/−1) lies 1.03 eV above the valence-band top and 3.01 eV below the conduction-band bottom.", "Counting from the valence-band top, the study from r²SCAN's energies, in the same gap, has (+2/0) at 0.59 eV; (0/−1) at 1.19 eV. Not all of that study's levels are settled.", "At a charge of −1, it has 4 O at 1.59 to 1.69 Å, where V had 4 O at 1.66 to 1.77 Å. At a charge of 0, with one unpaired electron and 63% of the atoms' spin on one O, it has 4 O at 1.61 to 1.64 Å, where V had 4 O at 1.66 to 1.77 Å. At a charge of +2, with one unpaired electron and 74% of the atoms' spin on one O, it has 4 O at 1.58 to 1.73 Å, where V had 4 O at 1.66 to 1.77 Å (of which 1 O is now 2.42 Å away), and lies 1.1 Å off the site, and one O atom has moved 1.1 Å off its site.", "At a charge of 0, HSE06 leaves a force of 1.5 eV/Å, net of any in the perfect cell, on an atom, so that state might gain up to some tenths of an eV by relaxing."]}, "run_times": {"this_property": ["Our DFT code, r²SCAN single point (22 atoms, 30 k-points): 11 s on 4 vCPUs (AMD EPYC).", "Our DFT code, HSE06 single point with band energies (22 atoms, 30 k-points, bands at 2 k-points): 1.9 min on 16 vCPUs (AMD EPYC).", "Our DFT code, r²SCAN single point with band energies (22 atoms, 75 k-points, bands at 4 k-points): 13 s on 4 vCPUs (AMD EPYC).", "Our DFT code, r²SCAN DFPT Γ-point phonons, permittivity and Born charges with their ground state (22 atoms, 48 k-points, further k-points of its own for the field's response): 45 s on 16 vCPUs (AMD EPYC).", "pydefect, finite-size charge corrections, 18 runs: 2 to 3 s each on 4 vCPUs, summing to 37 s.", "Its runs, timed or not, include those on the perfect crystal, and the semilocal search for the defect's structures."]}}